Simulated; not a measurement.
{"formula": "Si5O(PO4)6", "space_group": "R-3", "property": "point defect", "of": {"defect": "C on O's site", "site": ["O", "18f", 0.0828, 0.87, 0.1374]}, "method": {"name": "HSE06 supercell at one k-point, with the atoms held where r²SCAN left them after a search in PBEsol, and corrected for its size", "program": "VASP 6.6.1, with our DFT code for the band gap and the permittivities, and pydefect 0.10.1 for the correction"}, "notes": ["Each charge's spin was chosen at a k-point that splits degenerate levels, and in PBEsol unless another came close there, so a higher one may be the true one. Only the nearest neighbours are listed, so longer bonds may be left out.", "The remaining notes are on the crystal's structure and ground state.", "The gap in r²SCAN is typically 20 to 30% too narrow, by our tests."], "caution": "Some of these results are doubtful; see the notes after them.", "structure": {"cell": {"a": 7.868, "c": 24.196}, "sites": [["Si", "3a", 0, 0, 0], ["Si", "6c", 0, 0, 0.1799], ["Si", "6c", 0, 0, 0.4342], ["P", "18f", 0.0191, 0.2856, 0.9075], ["O", "3b", 0, 0, 0.5], ["O", "18f", 0.0206, 0.8188, 0.4101], ["O", "18f", 0.0647, 0.2092, 0.9593], ["O", "18f", 0.0804, 0.8742, 0.7783], ["O", "18f", 0.0828, 0.87, 0.1374]], "relaxed_in": "r²SCAN", "starting_structure": "a calculated one from the Materials Project"}, "values": {"host_band_gap_eV": 7.84, "stable_charges": [2, 0, -1, -2], "transition_levels": [{"charges": "+2/0", "above_valence_band_eV": 2.78, "below_conduction_band_eV": 5.06}, {"charges": "0/-1", "above_valence_band_eV": 4.53, "below_conduction_band_eV": 3.31}, {"charges": "-1/-2", "above_valence_band_eV": 4.59, "below_conduction_band_eV": 3.25}]}, "ground_state": {"method": "r²SCAN", "program": "our DFT code", "energy_above_hull_meV_per_atom": 0, "magnetic_order": "none"}, "notes_on_the_results": {"notes": ["Charges from +2 to −2 were calculated, in a supercell of 108 atoms whose images lie 9.3 Å apart. There, at one mean-value k-point, away from Γ, VASP relaxed 21 defect structures with PBEsol, and then, with r²SCAN, the best at each charge that the defect held. A relaxation stops, often at its first step in the second functional, once it is predicted to gain under 4 meV more in the first or 8 meV in the second, and that gain is counted. One that runs out of steps may have up to 50 meV left. The size correction (after Kumagai and Oba) uses a static permittivity of 5.0 to 5.4 by axis. Of three sites it is on the one that is lowest at a charge of −2, by 0.53 and 2.32 eV in PBEsol. Its other charges were started only there, and on another site its levels may differ. Of the five sites that O has, only three were calculated.", "VASP then ran HSE06 on five of the defect's structures and on the perfect cell, with the atoms held. Those are the states that were stable in r²SCAN or might become so, and the hybrid hasn't tested any other charge. The valence-band top is the perfect cell's highest level, moved by r²SCAN's step from its k-point to the true top, and the gap of 7.8 eV is HSE06's by our DFT code.", "As the Fermi level rises through the gap, the defect's charge goes from +2 to 0, then −1, then −2. (+2/0) lies 2.78 eV above the valence-band top and 5.06 eV below the conduction-band bottom. It takes more than one electron at once (negative U), and there the charge +1 lies 0.32 eV higher. (0/−1) lies 4.53 eV above the valence-band top and 3.31 eV below the conduction-band bottom. (−1/−2) lies 4.59 eV above the valence-band top and 3.25 eV below the conduction-band bottom.", "Counting from the valence-band top, the study from r²SCAN's energies, in the same gap, has (+2/0) at 2.61 eV; (0/−1) at 4.63 eV; (−1/−2) at 4.63 eV.", "At a charge of −2, it has 2 P at 1.66 to 1.72 Å and 1 Si at 1.89 Å, where O had 1 P at 1.53 Å and 1 Si at 1.79 Å, and lies 0.3 Å off the site, and one P atom has moved 0.9 Å towards the defect's site. At a charge of −1, with one unpaired electron and 72% of the atoms' spin on one C, it has 2 P at 1.71 to 1.97 Å and 1 Si at 1.87 Å, where O had 1 P at 1.53 Å and 1 Si at 1.79 Å, and lies 0.5 Å off the site. At a charge of 0, with two unpaired electrons and 78% of the atoms' spin on one C, it has 1 P at 1.70 Å and 1 Si at 1.87 Å, where O had 1 P at 1.53 Å and 1 Si at 1.79 Å. At a charge of +2, it has 2 O at 1.43 Å and 1 Si at 1.83 Å, where O had 1 P at 1.53 Å and 1 Si at 1.79 Å (of which 1 P is now 1.89 Å away), and lies 1.4 Å off the site, and one O atom has moved 0.7 Å towards the defect's site.", "At a charge of +2, HSE06 leaves a force of 0.9 eV/Å, net of any in the perfect cell, on an atom, so that state might gain up to some tenths of an eV by relaxing.", "The charge −1 is stable by only 0.03 eV, which is within this method's error, so it may not be stable at all. HSE06 often makes so wide a gap too narrow, by a few tenths of an eV or, in the widest, by over 2 eV, so levels may lie further from one edge or both than is given, and one just inside the true gap may be missed."], "on_the_method": {"known_error": "Only two deep acceptors' levels were checked, which were 0.06 and 0.13 eV deeper than measured."}}, "run_times": {"this_property": ["Our DFT code, r²SCAN single point (36 atoms, 25 k-points): 10 s on 4 vCPUs (AMD EPYC).", "Our DFT code, HSE06 single point with band energies (36 atoms, 16 k-points, bands at 1 k-point): 66 s on 16 vCPUs (AMD EPYC).", "Our DFT code, r²SCAN single point with band energies (36 atoms, 4×4×4 k-mesh, bands at 4 k-points): 8 s on 16 vCPUs (AMD EPYC).", "Our DFT code, r²SCAN DFPT Γ-point phonons, permittivity and Born charges with their ground state (36 atoms, 25 k-points, further k-points of its own for the field's response): 82 s on 16 vCPUs (AMD EPYC).", "pydefect, finite-size charge corrections, 22 runs: 2 to 3 s each on 4 vCPUs (AMD EPYC), summing to 59 s.", "Its runs, timed or not, include those on the perfect crystal, and the semilocal search for the defect's structures."]}}